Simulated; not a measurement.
{"formula": "Ba3La4Te8", "space_group": "C2/m", "property": "orbital make-up of the electronic states", "method": {"name": "r²SCAN+rVV10, with Löwdin's projections of the states", "program": "our DFT code", "known_error": "In our tests on 61 crystals, our DFT code and VASP agreed within 0.05 eV on a centre and 1 point on a share nine times in ten, but another choice of orbitals often changes a share by 10 to 60% of itself, and typically moves a centre by 0.1 eV, or by 0.3 for an early metal's d and 0.7 for a metal's p."}, "notes": ["Our DFT code projects the states on free atoms' orbitals, made orthogonal by Löwdin's method, and our own script averages over energy, so counts and shares are approximate.", "A shell's centre is the mean energy of the middle 80% of its filled states, over all its element's atoms, and its marks are the means around their 10% and 90% points. Its count includes its share of the bonds, so a formally empty shell has one too.", "Energies are from the Fermi level, and states are counted down to −12 eV, or −17 for Ba 5p, La 5d, Te 5s and Te 5p. A shell may have gaps between its marks, so its centre is a mean and needn't be a level. Weight in a distant band can pull a mark far out, and the centre too.", "Densities of states are of both spins, and are converged to about 5%, except beside narrow peaks and in dips. Those at the Fermi level are averaged over about 0.1 eV, so beside a steep edge they take in its tail.", "The rest of the states lies in shells that aren't named, such as most elements' outer s, or in no orbital, as between the atoms. Most metals' empty p shells aren't projected on, so their neighbours' counts and shares take in part of that weight.", "The empty d shell of Ba is projected on for the shares, and not for the counts.", "The d shells of Ba and La are wide enough to take in part of the neighbours' states, so their weight in the filled states and at the Fermi level can be too high.", "The f shell of La is empty in the free atom, so its count is mixed in from other states, and its weight in the filled states and at the Fermi level depends much on the projection.", "These states are calculated without spin–orbit coupling, which would split Ba 5p and Te 5p."], "values": {"filled_shells": {"Ba 5p": {"electrons_per_atom": 6.0, "centre_eV": -14.22, "lower_mark_eV": -14.5, "upper_mark_eV": -13.2}, "La 5d": {"electrons_per_atom": 2.0, "centre_eV": null, "lower_mark_eV": null, "upper_mark_eV": -0.3}, "La 4f": {"electrons_per_atom": 0.2, "centre_eV": -2.53, "lower_mark_eV": -4.5, "upper_mark_eV": -0.4}, "Te 5s": {"electrons_per_atom": 1.7, "centre_eV": -11.53, "lower_mark_eV": -12.4, "upper_mark_eV": -11.1}, "Te 5p": {"electrons_per_atom": 4.8, "centre_eV": -3.23, "lower_mark_eV": -4.1, "upper_mark_eV": -2.4}}, "states_at_the_fermi_level_per_eV_per_atom": 0.36, "mean_states_per_eV_per_atom_in_ranges_from_the_fermi_level": {"−1.5 to 0 eV": 0.089, "−0.3 to 0 eV": 0.3, "0 to 0.3 eV": 0.45, "0 to 1.5 eV": 2.79}, "shares_at_the_fermi_level_percent": {"La 5d": 60, "Ba 5d": 19, "La 4f": 10, "Te 5p": 6, "the rest": 5}, "states_at_the_fermi_level_per_eV_per_atom_of_its_element": {"Ba 5d": 0.34, "La 5d": 0.81, "La 4f": 0.14, "Te 5s": 0.001, "Te 5p": 0.04}}, "structure": {"cell": {"a": 13.325, "b": 13.363, "c": 9.349, "beta": 134.24}, "sites": [["Ba", "2a", 0, 0, 0], ["Ba", "4e", 0.25, 0.25, 0], ["La", "2b", 0, 0.5, 0], ["La", "2d", 0, 0.5, 0.5], ["La", "4f", 0.25, 0.25, 0.5], ["Te", "4g", 0, 0.2566, 0], ["Te", "4h", 0, 0.255, 0.5], ["Te", "4i", 0.2594, 0, 0.514], ["Te", "4i", 0.2678, 0, 0.018]], "relaxed_in": "r²SCAN+rVV10", "starting_structure": "a calculated one from the Alexandria database"}, "ground_state": {"method": "r²SCAN+rVV10", "program": "our DFT code", "energy_above_hull_meV_per_atom": 79, "magnetic_order": "none"}, "notes_on_the_results": {"notes": ["Part of La 5d lies far down, among the s bands, which pull its lower mark down to −8.7 eV, and can pull its centre too, which comes out at −3.25 eV, so neither is given as a value.", "Within 1.5 eV of the Fermi level the density of states, per eV and atom and averaged over about 0.1 eV, is highest (6.50) at +0.95 eV. It stays above half of that from +0.78 to +1.48 eV. Unaveraged, it is under 0.002, as in a gap or a very light band, from about −1.88 to −0.73 eV."]}, "run_times": {"this_property": ["Our DFT code, r²SCAN+rVV10 single point with density of states, 2 runs (15 atoms, 150 k-points, 810-point k-mesh for the density of states): 2.0 to 2.9 min each on 16 vCPUs.", "Of these, the runs added for the analysis of the shells (methods run: r²SCAN+rVV10) used 31 vCPU-minutes.", "Of these, the runs added for the analysis of the Fermi level (methods run: r²SCAN+rVV10) used 47 vCPU-minutes.", "A calculation may also rest on runs that weren't added for it."]}}